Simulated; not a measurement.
{"formula": "NbCrRuZn", "space_group": "F-43m", "property": "Bader charges", "method": {"name": "r²SCAN, with Bader's analysis of the density", "program": "our DFT code", "known_error": "In our tests on over 100 crystals, our DFT code's and VASP's mean charges of an element differed by 0.01 e in the median, and by about 0.3 e at most, in perchlorates, where our DFT code's match a calculation with all the electrons."}, "notes": ["A Bader charge is not an oxidation state: in a salt it's usually smaller, and in an alloy it also counts how the atoms share the space.", "Our own script averages the atoms' charges, and gives any maximum of the density on a bond between two like atoms of a non-metal or metalloid to those atoms.", "Electrons between the atoms, as in an electride, count as an atom's unless the density has a maximum there.", "The remaining notes are on the crystal's structure and ground state.", "r²SCAN puts the magnetic metals Cr, Fe and Co too low in energy beside many of their compounds, so one that has been made can seem unstable, most of all where that element is among its competing phases.", "r²SCAN can give a metal moments that are too large, or that the real one lacks, and can choose the wrong order."], "structure": {"cell": {"a": 6.159}, "sites": [["Nb", "4a", 0, 0, 0], ["Cr", "4c", 0.25, 0.25, 0.25], ["Ru", "4d", 0.75, 0.75, 0.75], ["Zn", "4b", 0.5, 0.5, 0.5]], "relaxed_in": "r²SCAN", "starting_structure": "a calculated one from the Open Quantum Materials Database"}, "values": {"mean_charges_e": {"Nb": 0.87, "Cr": 0.41, "Ru": -1.18, "Zn": -0.1}, "mean_basin_volumes_Å3": {"Nb": 14.3, "Cr": 12.2, "Ru": 19.1, "Zn": 12.8}}, "ground_state": {"method": "r²SCAN", "program": "our DFT code", "energy_above_hull_meV_per_atom": 25, "magnetic_order": "ferromagnetic"}, "run_times": {"this_property": ["Our DFT code, r²SCAN single point with Bader charges (4 atoms, 15×15×15 k-mesh, spin-polarised): 60 s on 4 vCPUs (Intel Xeon)."]}}